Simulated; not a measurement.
{"formula": "Cs3ThU3Se8", "space_group": "R-3m", "property": "electric field gradients and quadrupole couplings", "method": {"name": "r²SCAN+rVV10", "program": "dft", "known_error": "In our tests on 74 crystals, none a known magnet or with a U, 83 quadrupole couplings lay typically 10% from the measured ones, but small ones can be far off, and in four salts with nearly degenerate d orbitals Fe's Mössbauer splittings were mostly 1.6 to 3 times too large."}, "notes": ["The gradients are for atoms at rest. Vzz is the tensor's principal value of largest size. A coupling is the size of eQVzz/h, for the isotope's tabulated quadrupole moment Q (Stone, IAEA, INDC(NDS)-0833, 2021). A site's number counts its element's sites in the structure's order.", "Spin–orbit coupling is left out, which can move the gradients at and beside Th and U. In our tests it moved some heavy elements' by next to nothing, and Bi's in Bi₂Se₃ by over half.", "We haven't compared a gradient at Th with measurement, so the known error doesn't cover it.", "The remaining notes are on the crystal's structure and ground state.", "A partly filled 5f shell has several states in r²SCAN, and a calculation can end in one that is up to 0.1 eV per atom above the lowest, with another gap and another ranking of the magnetic orders.", "The ground state's moments on uranium are the spins alone, without the orbital moments that spin–orbit coupling brings. The real moments on uranium, and their order, may be quite different, or they may vanish.", "r²SCAN puts the filled 5f levels of uranium too high and the empty ones too low, which can close a gap.", "r²SCAN+rVV10 can give a metal moments that are too large, or that the real one lacks, and can choose the wrong order."], "caution": "Some of these results are doubtful; see the notes after them.", "structure": {"cell": {"a": 8.581, "c": 25.374}, "sites": [["Cs", "9d", 0.5, 0, 0.5], ["Th", "3a", 0, 0, 0], ["U", "9e", 0.5, 0, 0], ["Se", "6c", 0, 0, 0.2703], ["Se", "18h", 0.168, 0.832, 0.6037]], "relaxed_in": "r²SCAN+rVV10", "starting_structure": "a calculated one from the Alexandria database"}, "values": {"sites": {"Cs": {"Vzz_1e21_V_per_m2": -11.3, "asymmetry": 0.51, "Vzz_axis": "along c", "isotope": "133Cs", "quadrupole_coupling_size_MHz": 0.937, "highest_NQR_line_MHz": 0.195}, "Th": {"Vzz_1e21_V_per_m2": 11.3, "asymmetry": 0.0, "isotope": "229Th", "quadrupole_coupling_size_MHz": 848, "highest_NQR_line_MHz": 254}, "U": {"Vzz_1e21_V_per_m2": null}, "Se1": {"Vzz_1e21_V_per_m2": 0.33, "asymmetry": 0.0}, "Se2": {"Vzz_1e21_V_per_m2": -0.99, "asymmetry": 0.65}}}, "ground_state": {"method": "r²SCAN+rVV10", "program": "dft", "energy_above_hull_meV_per_atom": 16, "magnetic_order": "antiferromagnetic"}, "notes_on_the_results": {"notes": ["In 10²¹ V/m², Vzz comes out as +7.34 (asymmetry 0.06) at U. That isn't given as a value, since the f shell may be partly filled, and this calculation can't be relied on for which of its orbitals are filled.", "At Th, Se1 and Se2, a coarser mesh of k-points may change the gradient by up to a quarter, or by 0.04 × 10²¹ V/m² where it is small.", "The gradients are those of the magnetic state, whose order, uneven filling of the orbitals or slight distortion can give a site a gradient or an asymmetry that the structure's symmetry forbids. Where it makes a site's atoms differ, the largest is given. Vzz runs from +10.6 to +11.3 at Th, from +6.56 to +7.34 at U, from +0.23 to +0.33 at Se1 and from −0.99 to −0.88 at Se2. An NQR line leaves out the hyperfine field of that order, which would split it.", "The remaining notes are on the crystal's structure and ground state.", "In its magnetic order, a distortion shifts atoms by up to 0.01 Å, which is averaged out in the structure that is given.", "The ground state's bands, in r²SCAN+rVV10, touch or overlap only slightly, and that functional can close a real gap.", "Spin–orbit coupling takes the ground state's density of states at the Fermi level from 0.04 to 0.09 per eV per atom."]}, "run_times": {"this_property": ["r²SCAN+rVV10 single point with electric field gradients, 2 runs (30 atoms, spin-polarised): 5.3 min (50 k-points) and 5.5 min (100 k-points) on 16 vCPUs (Intel Xeon)."]}}